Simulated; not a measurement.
{"formula": "Sr2MgPuO6", "space_group": "P2_1/c", "property": "effective masses", "method": {"name": "r²SCAN without spin–orbit coupling or phonons, as the bare bands' conductivity masses, averaged over each edge's carriers at 300 K", "program": "The DFT code and BoltzTraP2 26.3.1"}, "notes": ["A carrier's mass is the harmonic mean over directions.", "The distance to the next band is the least at one k-point, among the states within 0.1 eV of the edge.", "A density-of-states mass gives the effective density of states at 300 K, and can lie under the conductivity mass where a band isn't parabolic.", "Values are capped at 50 mₑ. A heavier mass is only rough, and the interpolation's noise can make it far too light.", "The calculated cell is nearly 2 copies of a smaller one. That folds the bands, so the next band can be the same one, brought from another wavevector.", "In reality an actinide's 5f bands are much changed by spin–orbit coupling and by correlation, which are left out, so the figures for any edge that is made of them are only a rough guide.", "The remaining notes are on the crystal's structure and ground state.", "Where empty 5f levels set the gap, that in r²SCAN can be far narrower than a hybrid functional's, and we haven't tested it against measurement.", "With spin–orbit coupling a gap in r²SCAN is usually too narrow, so it needn't be nearer the real one than the gap without."], "caution": "Some of these results are doubtful; see the notes after them.", "structure": {"cell": {"a": 5.765, "b": 5.778, "c": 9.909, "beta": 125.28}, "sites": [["Sr", "4e", 0.2411, 0.0291, 0.7486], ["Mg", "2a", 0, 0, 0], ["Pu", "2d", 0.5, 0, 0.5], ["O", "4e", 0.1839, 0.2156, 0.4652], ["O", "4e", 0.2476, 0.7188, 0.4629], ["O", "4e", 0.3238, 0.014, 0.2557]], "relaxed_in": "r²SCAN", "starting_structure": "a calculated one from the Alexandria database"}, "values": {"electron_mass_mₑ": 17, "electron_masses_by_direction_mₑ": {"along b": 8.1, "at 8° from the normal to the bc plane": 28, "at 8° from c": "over 50"}, "electron_density_of_states_mass_mₑ": 19, "effective_density_of_conduction_states_at_300_K_per_cm3": 2e+21, "distance_to_the_next_conduction_band_eV": 0.0, "hole_mass_mₑ": "over 50", "hole_masses_by_direction_mₑ": {"at 26° from [101]": "over 50", "along b": "over 50", "at 9° from [10−1]": "over 50"}, "hole_density_of_states_mass_mₑ": 28, "effective_density_of_valence_states_at_300_K_per_cm3": 3.7e+21, "distance_to_the_next_valence_band_eV": 0.0}, "ground_state": {"method": "r²SCAN", "program": "dft", "energy_above_hull_meV_per_atom": 11, "magnetic_order": "none"}, "notes_on_the_results": {"notes": ["Electrons: 8.14 mₑ along b, 28.1 at 8° from the normal to the bc plane and 62 at 8° from c, with a harmonic mean of 17.2. Their density-of-states mass, with all bands and valleys, is 18.7 mₑ. Two bands meet at the edge, to within 5 meV.", "Holes: 120 mₑ at 26° from [101], 130 along b and 240 at 9° from [10−1], with a harmonic mean of 150. Their density-of-states mass, with all bands and valleys, is 27.7 mₑ. At the edge's own wavevector, the next band lies 0.05 eV lower. Among the states within 0.1 eV of the edge, that vertical distance falls to zero.", "The gap of these bands, 1.60 eV, is well under HSE06's with spin–orbit coupling, 3.53, so their edges may be other states than the real ones, or have other shapes.", "The remaining notes are on the crystal's structure and ground state.", "No moments are counted, by the atomic spheres and the net moment, but the run that gives the ground state's energy is spin-polarised, which the real crystal may not be. Its spin density's absolute value adds up to 0.14 μB per atom. Other results here may be for a state without spin.", "The ground state's band edges weren't searched for again with spin–orbit coupling, so its gap with that may be too wide."], "on_the_method": {"known_error": "We have no test on bands as narrow as its electrons' and holes', whose masses depend strongly on the functional, and whose real carriers often hop as small polarons."}}, "run_times": {"this_property": ["r²SCAN single point with band energies, 9 runs (40 atoms): from 56 s (16 k-points, bands at 38 k-points) to 22 min (96 k-points, bands at 227 k-points, spin-polarised) on 16 vCPUs, summing to 93 min.", "BoltzTraP2, band interpolation and Boltzmann transport (40 atoms, 24 bands, 268 irreducible k-points): 7 s on 4 vCPUs (AMD EPYC).", "Together these used 25 vCPU-hours."]}}